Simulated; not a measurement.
{"material": "amorphous Mo₅₉Ta₂₉Ni₁₂", "nominal_atomic_percent": {"Mo": 59.0, "Ni": 12.0, "Ta": 29.0}, "how_its_cells_were_made": "The learned potential PET-MAD-S 1.6 cooled 6 melts of about 100 atoms (starting temperature 2200 to 2600 K) at 18 to 21 K/ps, with its pressure corrected to DFT's, to 45% of their starting temperature, and then to 300 K in a few ps. VASP, in r²SCAN at one k-point, without spin, then relaxed each glass's atoms and volume at 0 K. So fast a quench leaves more disorder than a real glass has, and the composition may really crystallise or unmix.", "cell": "Number 1 of 6. One cell's values scatter about the glass's.", "atoms_in_the_cell": {"Mo": 58, "Ni": 12, "Ta": 28}, "structure": {"method": "A learned potential's quench, relaxed in r²SCAN by VASP.", "cubic_cell_side_angstrom": 11.638, "positions_angstrom": {"Mo": [[7.13, 1.01, 6.13], [11.54, 3.04, 8.79], [0.3, 1.62, 2.41], [9.34, 2.73, 10.63], [6.12, 6.7, 11.38], [0.81, 6.74, 1.23], [9.01, 5.82, 6.8], [7.76, 9.05, 10.66], [6.41, 3.84, 2.52], [0.98, 0.03, 0.33], [1.02, 8.69, 3.9], [2.73, 4.63, 5.51], [6.92, 7.77, 6.81], [6.59, 5.63, 8.36], [5.72, 8.04, 4.36], [8.05, 3.45, 4.39], [7.14, 2.18, 0.68], [11.59, 5.17, 6.22], [6.85, 11.21, 0.91], [4.3, 6.8, 6.71], [2.52, 11.22, 2.94], [5.01, 1.24, 11.01], [2.73, 11.07, 7.45], [2.77, 2.06, 6.97], [7.86, 0.45, 10.44], [4.08, 5.83, 9.65], [3.24, 8.03, 11.14], [8.43, 1.65, 8.33], [8.43, 7.87, 4.61], [9.93, 9.93, 8.98], [11.42, 10.79, 2.72], [11.22, 3.51, 4.01], [0.96, 6.02, 3.68], [1.29, 6.85, 10.29], [7.66, 10.33, 5.31], [3.71, 10.97, 0.8], [9.93, 0.05, 6.87], [5.56, 8.17, 9.23], [1.8, 4.24, 10.84], [8.67, 10.46, 2.93], [0.98, 9.25, 0.86], [0.51, 2.51, 6.16], [7.71, 6.04, 2.65], [5.17, 2.84, 5.03], [2.73, 2.16, 0.77], [3.13, 5.79, 0.87], [9.64, 5.54, 4.38], [5.18, 6.55, 2.26], [0.91, 4.07, 1.69], [1.14, 11.62, 5.15], [9.37, 8.74, 6.88], [3.74, 4.35, 3.09], [9.68, 0.84, 1.16], [6.46, 3.11, 9.57], [7.19, 1.11, 3.45], [7.53, 8.54, 1.81], [8.49, 7.13, 9.19], [5.33, 9.0, 0.45]], "Ni": [[10.75, 8.0, 10.55], [10.44, 5.55, 2.07], [0.04, 2.46, 11.58], [10.95, 7.49, 5.38], [5.89, 10.66, 10.06], [10.33, 9.95, 4.84], [1.69, 7.13, 6.1], [8.85, 4.27, 8.76], [3.43, 6.73, 4.26], [3.75, 3.08, 9.54], [7.14, 3.57, 6.9], [0.54, 0.49, 7.8]], "Ta": [[2.06, 1.3, 9.77], [9.15, 6.93, 0.4], [2.42, 2.23, 3.97], [3.26, 8.5, 2.32], [9.46, 3.36, 1.8], [10.79, 0.62, 9.98], [3.15, 9.24, 5.21], [3.57, 10.4, 9.86], [4.81, 3.91, 0.24], [4.82, 1.56, 2.35], [5.09, 9.82, 7.06], [10.37, 8.11, 2.72], [9.89, 10.05, 0.32], [7.75, 4.69, 11.26], [0.86, 9.87, 9.63], [4.39, 0.36, 5.19], [9.76, 0.96, 4.31], [4.66, 4.07, 7.46], [0.48, 9.57, 6.68], [10.77, 5.04, 10.74], [11.38, 7.22, 8.11], [9.6, 3.06, 6.47], [6.01, 5.46, 5.1], [1.92, 5.04, 8.1], [5.51, 10.35, 3.16], [2.74, 8.21, 8.19], [5.17, 1.06, 8.19], [7.5, 10.4, 8.16]]}}, "density": {"method": "The volume that VASP's r²SCAN gave after the learned potential's quench.", "known_error": "Against 31 measured amorphous metals it was 3% high on average, and its root-mean-square error in a change was 9%.", "g_per_cm3": 11.9}, "resistivity": {"method": "Calculated by the Kubo–Greenwood formula, in r²SCAN without spin, by our plane-wave PAW DFT code, at 500 eV on a shifted 3×3×3 mesh. The formula's delta function is broadened to a half-width of 0.1 eV at 1/e of its height. The conductivity is averaged over the axes. The structure is VASP's relaxed one, with no thermal motion, so the temperature enters only by the Fermi function. Spin–orbit coupling, localisation beyond the cell, and a real sample's impurities, voids and surfaces are left out.", "known_error": "It narrowly missed our bar on 93 measured amorphous metals with under 40% of Mn, Fe and Co. It was about 10% low on average, and the root-mean-square error of the logarithm was 26% (32% among films), against 53% for one constant. By a split made afterwards, the 71 that are based on transition metals give 21% against 28%, with 83% of clearly different pairs in the right order, where our bar is 85%. All ten that measure over 300 µΩ cm came out at 0.4 to 0.7 of that. Only one of the 93 held nitrogen, and none was a boride or phosphide of an early transition metal.", "at_300_k_microohm_cm": 119.0, "at_other_broadenings_microohm_cm": {"0.05 eV": 122.0, "0.2 eV": 117.0, "0.4 eV": 116.0}, "notes_on_the_results": {"cautions": ["Among the checked alloys that were calculated at 100 to 200 µΩ cm, one constant did as well as this method (22%), so a small difference from another such alloy may not be real."]}}, "density_of_states": {"method": "Our sums over the same levels, in r²SCAN without spin, by our plane-wave PAW DFT code, each broadened by exp(−x²/s²) with s = 0.15 eV, and counting both spins.", "known_error": "It wasn't checked against measurements. A measured Sommerfeld coefficient is larger than the bare one, by the electrons' coupling to vibrations and spins.", "at_the_fermi_level_per_ev_and_atom": 0.83}, "run_times": ["r²SCAN ground state and Kubo–Greenwood sums in our DFT code (98 atoms): 314 s on 16 vCPUs (AMD EPYC)."]}